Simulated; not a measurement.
{"formula": "SrMg2MnSe4", "space_group": "Cmcm", "property": "magnetic ground state among collinear orders", "method": {"name": "r²SCAN", "program": "dft", "known_error": "On insulators without a U in our tests, it told rightly whether a magnet has a net moment or is an antiferromagnet in 124 of 135, missed measured ordered moments by 0.4 μB on average, and gave an order to 9 of 22 that really have none. Its competing phases and elements may have used any of our builds. Put on one zero, their energies agreed within 0.13 meV per atom in nine of ten, but about one magnetic run in fifty ended in another state."}, "notes": ["The moments are spins alone, and a site's is that within a sphere whose radius is about 0.4 of its atom's shortest bond.", "A label such as Se3 counts that element's sites, in the structure's order."], "caution": "Some of these results are doubtful; see the notes after them.", "values": {"magnetic_order": "antiferromagnetic", "kind_of_order_is_decided_in_this_method": true, "net_moment_μB_per_formula_unit": 0.0, "site_moments_μB": {"Mn": [4.09, -4.09], "Se3": [0.04, -0.04]}, "list_of_orders": [{"order": "the ground state's order (spins opposed in all of the Mn–Mn pairs at 4.04 Å, half at 7.07 Å and half at 7.71 Å)", "energy_meV_per_magnetic_atom": -75}, {"order": "spins opposed in none of the Mn–Mn pairs at 4.04 Å, all at 7.07 Å and all at 7.71 Å", "energy_meV_per_magnetic_atom": -10.9}, {"order": "spins opposed in none of the Mn–Mn pairs at 4.04 Å, none at 7.07 Å and all at 7.71 Å", "energy_meV_per_magnetic_atom": -8.4}, {"order": "spins opposed in none of the Mn–Mn pairs at 4.04 Å, all at 7.07 Å and half at 7.71 Å", "energy_meV_per_magnetic_atom": -8.4}, {"order": "parallel spins", "energy_meV_per_magnetic_atom": 0}]}, "structure": {"cell": {"a": 4.023, "b": 13.53, "c": 13.909}, "sites": [["Sr", "4c", 0, 0.1265, 0.25], ["Mg", "8f", 0, 0.3747, 0.0497], ["Mn", "4c", 0, 0.8504, 0.25], ["Se", "4a", 0, 0, 0], ["Se", "4c", 0, 0.4543, 0.25], ["Se", "8f", 0, 0.2621, 0.611]], "relaxed_in": "r²SCAN", "starting_structure": "a calculated one from the Alexandria database"}, "ground_state": {"method": "r²SCAN", "program": "dft", "energy_above_hull_meV_per_atom": 92}, "notes_on_the_results": {"notes": ["By their coarse meshes of k-points, the list's energies can be several meV off.", "In a separate calculation of its elastic constants at 0 K, a strain lowered the structure's energy, so it came out mechanically unstable. These values are for it undistorted.", "Spins are opposed in all of the Mn–Mn pairs at 4.02 Å. The spins form (110) layers 1.1 to 2.7 Å apart, two up and two down.", "This is the lowest state found from seven collinear starts. The list's distances and energies, per Mn, are from rougher runs with fewer k-points, on the structure relaxed from parallel spins. With the two compared states relaxed and with the full k-points, this state lies 78 meV per Mn below parallel spins. The list leaves out further states, from −6.1 up.", "Without a U, the gap in r²SCAN of a compound with moments on an open d shell can be several times too narrow."]}}